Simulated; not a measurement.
{"formula": "CaAuIn", "space_group": "P-62m", "property": "orbital make-up of the electronic states", "method": {"name": "r²SCAN, with Löwdin's projections of the states", "program": "our DFT code", "known_error": "In our tests on 61 crystals, our DFT code and VASP agreed within 0.05 eV on a centre and 1 point on a share nine times in ten, but another choice of orbitals often changes a share by 10 to 60% of itself, and typically moves a centre by 0.1 eV, or by 0.3 for an early metal's d and 0.7 for a metal's p."}, "notes": ["Our DFT code projects the states on free atoms' orbitals, made orthogonal by Löwdin's method, and our own script averages over energy, so counts and shares are approximate.", "A shell's centre is the mean energy of the middle 80% of its filled states, over all its element's atoms, and its marks are the means around their 10% and 90% points. Its count includes its share of the bonds, so a formally empty shell has one too.", "Energies are from the Fermi level, and states are counted down to −12 eV, or −17 for In 5s and In 5p. A shell may have gaps between its marks, so its centre is a mean and needn't be a level. Weight in a distant band can pull a mark far out, and the centre too.", "Densities of states are of both spins, and are converged to about 5%, except beside narrow peaks and in dips. Those at the Fermi level are averaged over about 0.1 eV, so beside a steep edge they take in its tail.", "The rest of the states lies in shells that aren't named, such as most elements' outer s, or in no orbital, as between the atoms. Most metals' empty p shells aren't projected on, so their neighbours' counts and shares take in part of that weight.", "The empty d shell of Ca is projected on for the shares, and not for the counts.", "The d shell of Ca is wide enough to take in part of the neighbours' states, so its weight at the Fermi level can be too high.", "These states are calculated without spin–orbit coupling, which would split Au 5d and In 5p."], "values": {"filled_shells": {"Au 5d": {"electrons_per_atom": 9.7, "centre_eV": -4.95, "lower_mark_eV": -5.6, "upper_mark_eV": -4.3}, "In 5s": {"electrons_per_atom": 1.5, "centre_eV": -5.48, "lower_mark_eV": -8.0, "upper_mark_eV": -1.7}, "In 5p": {"electrons_per_atom": 2.6, "centre_eV": -2.55, "lower_mark_eV": -6.0, "upper_mark_eV": -0.4}}, "states_at_the_fermi_level_per_eV_per_atom": 0.54, "mean_states_per_eV_per_atom_in_ranges_from_the_fermi_level": {"−1.5 to 0 eV": 0.41, "−0.3 to 0 eV": 0.43, "0 to 0.3 eV": 0.63, "0 to 1.5 eV": 0.39}, "shares_at_the_fermi_level_percent": {"In 5p": 44, "Ca 3d": 31, "Au 5d": 4, "In 5s": 2, "the rest": 19}, "states_at_the_fermi_level_per_eV_per_atom_of_its_element": {"Ca 3d": 0.49, "Au 5d": 0.069, "In 5s": 0.035, "In 5p": 0.7}}, "structure": {"cell": {"a": 7.756, "c": 4.102}, "sites": [["Ca", "3f", 0.4057, 0, 0], ["Au", "1a", 0, 0, 0], ["Au", "2d", "1/3", "2/3", 0.5], ["In", "3g", 0.743, 0, 0.5]], "relaxed_in": "r²SCAN", "starting_structure": "a calculated one from the Open Quantum Materials Database"}, "ground_state": {"method": "r²SCAN", "program": "our DFT code", "energy_above_hull_meV_per_atom": 10, "magnetic_order": "none"}, "notes_on_the_results": {"notes": ["Within 1.5 eV of the Fermi level the density of states, per eV and atom and averaged over about 0.1 eV, is highest (0.64) at +0.15 eV. It stays above half of that from −0.83 to +0.72 eV. Within 1.5 eV of the Fermi level it is lowest (0.21) at +1.10 eV.", "The remaining notes are on the crystal's structure and ground state.", "The crystal lies 10 meV per atom above another structure of this formula, a measured one (COD 1510059) in space group Pnma."]}, "run_times": {"this_property": ["Our DFT code, r²SCAN single point with density of states, 2 runs (9 atoms, 324 k-points, 1,600-point k-mesh for the density of states): 30 to 31 s each on 16 vCPUs.", "Of these, the runs added for the analysis of the shells (methods run: r²SCAN) used 8.0 vCPU-minutes.", "Of these, the runs added for the analysis of the Fermi level (methods run: r²SCAN) used 8.3 vCPU-minutes.", "A calculation may also rest on runs that weren't added for it."]}}